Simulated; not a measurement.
{"formula": "BiCoS2", "space_group": "R-3m", "property": "plasma frequency and Fermi velocity", "method": {"name": "r²SCAN", "program": "The DFT code and BoltzTraP2 26.3.1", "known_error": "In our tests on 28 metals, its plasma frequencies missed the measured ones by 13% in the median and were mostly too high, most of all in the magnets Fe and FeSn, at 1.7 and 2.6 times the measured."}, "notes": ["BoltzTraP2 interpolated the bands from 713 irreducible k-points. The sums over the Fermi surface are at 300 K, without spin–orbit coupling. The plasma frequency is Drude's, unscreened. All electrons are taken to have one mean free path λ, which isn't calculated. Correlations that make electrons heavier are left out."], "structure": {"cell": {"a": 3.402, "c": 23.742}, "sites": [["Bi", "3a", 0, 0, 0], ["Co", "3b", 0, 0, 0.5], ["S", "6c", 0, 0, 0.1191]], "relaxed_in": "r²SCAN", "starting_structure": "a calculated one from the Alexandria database"}, "values": {"plasma_frequency_eV": 5.16, "rms_fermi_velocity_1e5_m_per_s": 12.3, "resistivity_times_mean_free_path_1e-16_ohm_m2": 22.9, "lowest_plasma_frequency_eV": 1.22, "highest_plasma_frequency_eV": 6.26, "resistivity_times_mean_free_path_along_best_axis_1e-16_ohm_m2": 15.6, "resistivity_times_mean_free_path_along_worst_axis_1e-16_ohm_m2": 380}, "ground_state": {"method": "r²SCAN", "program": "dft", "energy_above_hull_meV_per_atom": 39, "magnetic_order": "none"}, "notes_on_the_results": {"notes": ["The plasma frequency is 6.26 eV in the ab plane and 1.22 along c, with a root mean square of 5.16. On their own k-mesh, these sums have 0.13 states per eV and atom at the Fermi level.", "The resistivity times λ is 15.6 × 10⁻¹⁶ Ω m² in the ab plane and 380 along c, with a harmonic mean of 22.9."]}, "run_times": {"this_property": ["r²SCAN single point with band energies, 4 runs (4 atoms, 722 k-points): from 7 s (bands at 104 k-points) to 28 s (bands at 320 k-points) on 4 vCPUs, summing to 69 s.", "r²SCAN single point with band energies (4 atoms, 722 k-points, bands at 713 k-points): 9 s on 16 vCPUs (AMD EPYC).", "BoltzTraP2, band interpolation and Boltzmann transport, 3 runs (4 atoms, 2 bands): from 5 s (104 irreducible k-points) to 7 s (713 irreducible k-points) on 4 vCPUs (AMD EPYC), summing to 18 s.", "Together these used 8.2 vCPU-minutes."]}}